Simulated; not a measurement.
{"formula": "NaEuAsS4", "space_group": "Ama2", "property": "piezoelectric response", "method": {"name": "PBEsol+U (U = 8.8 eV on Eu), from the Berry phases and stresses of strained cells, the Born charges and the vibrations at Γ, at 0 K, in its magnetic order", "program": "dft", "known_error": "In our tests of r²SCAN on three crystals like wurtzite, d₃₃ was 2 to 20% from the measured one, and a soft crystal's coefficients, or those whose electrons' and atoms' parts largely cancel, can be much further off; none of those tests was on a magnet or was in PBEsol+U."}, "notes": ["The coefficients are the independent ones of one domain, in Voigt's notation, with x along a and y in the plane of a and b. e is for a held strain, and d for a free crystal. Both change sign in the inverted crystal.", "The remaining notes are on the crystal's structure and ground state.", "r²SCAN can make the volume of a compound of divalent Eu 5% too small.", "r²SCAN puts europium's filled 4f states too high, so the real gap may be much wider than r²SCAN's.", "r²SCAN can choose the wrong magnetic order, or give one to a crystal that really has none."], "structure": {"cell": {"a": 9.979, "b": 9.964, "c": 6.784}, "sites": [["Na", "4b", 0.25, 0.1871, 0], ["Eu", "4a", 0, 0, 0.449], ["As", "4b", 0.25, 0.2836, 0.4741], ["S", "4b", 0.25, 0.0892, 0.6277], ["S", "4b", 0.25, 0.4353, 0.7102], ["S", "8c", 0.0688, 0.2847, 0.2927]], "relaxed_in": "r²SCAN", "starting_structure": "a measured one from the Crystallography Open Database"}, "values": {"largest_longitudinal_e_C_per_m2": 0.44, "largest_longitudinal_d_pC_per_N": 15.4, "largest_shear_d_pC_per_N": 28.9, "size_of_hydrostatic_d_pC_per_N": 0.8, "largest_longitudinal_g_mV_m_per_N": 147, "largest_thickness_coupling_k2_percent": 3.7, "largest_shear_thickness_coupling_k2_percent": 11.7, "largest_clamped_film_e31f_C_per_m2": 0.62, "largest_harvesting_figure_GPa": 4.0, "e_C_per_m2": {"e15": 0.44, "e24": -0.2, "e31": 0.39, "e32": -0.15, "e33": -0.31}, "d_pC_per_N": {"d15": 28.9, "d24": -10.6, "d31": 15.7, "d32": -3.8, "d33": -11.1}, "elastic_constants_GPa": {"C11": 48.6, "C12": 16.2, "C13": 28.4, "C22": 52.1, "C23": 18.9, "C33": 62.0, "C44": 19.2, "C55": 15.1, "C66": 13.5}}, "ground_state": {"method": "r²SCAN", "program": "dft", "energy_above_hull_meV_per_atom": 14, "magnetic_order": "antiferromagnetic"}, "notes_on_the_results": {"notes": ["In r²SCAN the gap is under 0.3 eV, so the crystal was relaxed again in PBEsol+U, with a U of 8.8 eV on Eu. These results are for that crystal, and the structure that is given is the one from which it began. The new cell is 1.6% smaller, and its gap on the k-mesh is 1.46 eV. Part of any difference from a crystal whose values are in another functional is then the functional's.", "The longitudinal e is largest in size along (x, y, z) = (0.85, 0.00, 0.52), at +0.44 C/m². Of that, +0.29 comes from the electrons with the atoms held, and +0.15 from the atoms' shifts, to which the vibration at 239 cm⁻¹ (81% S and 10% As, by kinetic energy) gives +0.17.", "A plate's most nearly longitudinal thickness vibration has a coupling k² of up to 3.7%, with the plate's normal along (x, y, z) = (0.88, 0.00, 0.48). Along it, the static permittivity with the cell held is 10.5, and the stiffness against stretching is 53 GPa. A shear thickness vibration's k² is up to 11.7%, with the normal along a. Its motion is along (x, y, z) = (0.00, 0.00, 1.00), with an e of 0.44 C/m² in size and a stiffness at zero field of 15.1 GPa. The static permittivity along that normal is 10.8.", "In a film that its substrate holds in the plane, the transverse coefficient e₃₁,f, which is the charge on its faces for a stretch in the plane, is up to 0.62 C/m² in size, with the film's normal along (x, y, z) = (0.87, 0.00, 0.49). With that normal, e₃₁,f is −0.62 C/m² for a stretch along (x, y, z) = (−0.49, 0.00, 0.87), against −0.21 for one across that. Of the −0.62, −0.34 comes from the electrons with the atoms held, and −0.28 from the atoms' shifts, to which the vibration at 239 cm⁻¹ (81% S and 10% As, by kinetic energy) gives −0.25. The harvesting figure e₃₁,f²/ε is up to 4.0 GPa, with the normal along (x, y, z) = (0.87, 0.00, 0.50), where the film's relative permittivity is 10.9.", "In size, the largest longitudinal d is 15.4 pC/N, along (x, y, z) = (0.86, 0.00, 0.52). The largest voltage coefficient g of a plate with electrodes on its faces, which is d over the free crystal's permittivity, both along its normal, is 147 mV m/N, along (x, y, z) = (0.85, 0.00, 0.53). The largest shear coefficient of any cut is 28.9 pC/N in size, with the field along a, and the shear in a plane that contains the field. The hydrostatic coefficient, which is the polarisation that an equal pressure on all sides gives, is 0.8 pC/N in size. For a field along the polar axis, in whichever sense gives the larger result, the least of the three principal strain coefficients is −11.1 pC/N."]}, "run_times": {"this_property": ["PBEsol+U single point (28 atoms, 16 k-points, spin-polarised): 23 s on 4 vCPUs (AMD EPYC).", "PBEsol+U single point (28 atoms, 72 k-points, spin-polarised): 23 s on 16 vCPUs (AMD EPYC).", "PBEsol+U relaxation (28 atoms, 16 k-points, spin-polarised, 7 steps): 22 s on 16 vCPUs (AMD EPYC).", "PBEsol+U single point with band energies, 2 runs (28 atoms, 72 k-points, spin-polarised): 22 s (bands at 4 k-points) and 54 s (bands at 40 k-points) on 16 vCPUs (AMD EPYC).", "PBEsol+U DFPT Γ-point phonons, permittivity and Born charges with their ground state (28 atoms, 54 k-points, further k-points of its own for the field's response, spin-polarised): 4.9 min on 16 vCPUs (AMD EPYC).", "PBEsol+U single point with Berry-phase polarisation, 7 runs (28 atoms, 80 k-points, spin-polarised): 30 to 54 s each on 16 vCPUs (AMD EPYC), summing to 4.8 min.", "Together these used 3.2 vCPU-hours."]}}